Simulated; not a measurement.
{"formula": "Y2RhIrAl", "space_group": "Imm2", "property": "electron–phonon coupling and superconductivity", "method": {"name": "Harmonic phonons and their coupling to the electrons by linear response in r²SCAN, without spin–orbit coupling, and then the isotropic Eliashberg equations, with an assumed μ* of 0.13, the conventional value (arXiv:cond-mat/9604124), which we take at the phonons' root mean square energy", "program": "dft", "known_error": "In our tests on 39 superconductors it gave 0.3 to 5.5 times the measured transition temperature, and typically 1.3 times, on 20 its λ was typically 1.5 times the value inferred from experiment, and a few metals that hardly superconduct, or don't, got transitions of up to 12 K."}, "notes": ["The mesh of phonons stands for a supercell 12 Å wide. The electrons' smearing of 0.4 eV, with which the phonons were calculated, can hide a weak charge-density wave. For the sums over the Fermi surface, the phonons and their coupling were interpolated onto a much denser mesh.", "Spin–orbit coupling is left out, which may matter with Ir.", "Our own script gets the gap at 0 K, which is Δ and not 2Δ, from the isotropic transition by Mitrović's fit, the coherence length from that gap, and the penetration depth from λ and the plasma energy, as means over directions for a crystal without defects."], "caution": "Some of these results are doubtful; see the notes after them.", "structure": {"cell": {"a": 4.077, "b": 8.465, "c": 5.833}, "sites": [["Y", "4d", 0, 0.3019, 0], ["Rh", "2a", 0, 0, 0.2526], ["Ir", "2a", 0, 0, 0.7408], ["Al", "2b", 0, 0.5, 0.4956]], "relaxed_in": "r²SCAN", "starting_structure": "a calculated one from the Open Quantum Materials Database"}, "values": {"electron_phonon_coupling_lambda": 0.52, "lambda_by_the_element_that_moves": {"Y": 0.19, "Rh": 0.13, "Ir": 0.14, "Al": 0.07}, "three_lowest_branches_share_of_lambda_percent": 30, "most_strongly_coupled_share_of_the_zone_that_gives_half_of_lambda_percent": 33, "superconducting_temperature_K": 1.2, "superconducting_temperature_at_other_mu_star_K": {"0.10": 2.0, "0.16": 0.67}, "superconducting_temperature_anisotropic_K": 1.7, "superconducting_temperature_by_mcmillans_formula_K": 1.4, "superconducting_temperature_by_allen_and_dynes_formula_K": 1.4, "superconducting_gap_meV": 0.19, "gap_spread_percent": 100, "london_penetration_depth_nm": 69, "coherence_length_nm": 320, "sommerfeld_coefficient_with_phonon_enhancement_mJ_per_K2_per_mol_of_formula_units": 9.0, "states_of_both_spins_at_fermi_level_per_eV_per_atom": 0.5, "plasma_energy_eV": 3.5, "root_mean_square_fermi_speed_1e6_m_per_s": 0.44, "coupling_weighted_logarithmic_mean_phonon_energy_meV": 13, "coupling_weighted_root_mean_square_phonon_energy_meV": 16, "lambda_times_mean_square_phonon_energy_meV2": 140, "phonon_energy_below_which_half_of_lambda_lies_meV": 13, "highest_phonon_energy_meV": 45}, "ground_state": {"method": "r²SCAN", "program": "dft", "energy_above_hull_meV_per_atom": 0, "magnetic_order": "none"}, "notes_on_the_results": {"notes": ["The anisotropic transition temperature is from equations that let the gap vary over the Fermi surface, and follow the density of states away from the Fermi level. At a quarter of that temperature, the middle 90% of the states at the Fermi level have gaps of 0.12 to 0.34 meV, a spread of 103% of their mean.", "With an eighth of the points on the mesh for the Fermi surface, λ comes out within 1%, and the transition within 0.1 K. The full mesh's density of states is within 3% of the converged one. The phonons' own mesh wasn't refined. At q = (0, 0.5, 0.5) and q = (0.5, 0.5, 0) in the reciprocal axes of the cell that is given, where a distortion would double the primitive cell, the phonons are merely interpolated, so an instability there could be missed."]}, "run_times": {"this_property": ["r²SCAN single point, 2 runs (5 atoms): 10 s (96 k-points) and 20 s (864 k-points) on 4 vCPUs (Intel Xeon).", "r²SCAN relaxation (5 atoms, 576 k-points, 2 steps): 12 s on 16 vCPUs (AMD EPYC).", "r²SCAN DFPT electron–phonon coupling with its ground state, Boltzmann resistivity and Eliashberg equations (5 atoms, 432 k-points, 16-point q-mesh, 8,192-point fine k- and q-mesh): 44 min on 60 vCPUs (Intel Xeon).", "Together these used 44 vCPU-hours."]}}